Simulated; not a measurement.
{"property": "capture of carriers at a defect's level", "host": "monoclinic HfO₂", "formula": "HfO2", "space_group": "P2_1/c", "defect": "S on a site of O next to Sn on a site of Hf", "symbol": "S_O–Sn_Hf", "level": "(0/-1)", "lies_on": "site 2 of O's 2 kinds (3 Hf at a mean 2.08 Å in the crystal)", "series": ["Capture at the levels of S_O–Sn_Hf in monoclinic HfO₂", "Capture at the (0/-1) level of S_O in monoclinic HfO₂, alone and with a neighbouring defect", "Capture at the (0/-1) level of Sn_Hf in monoclinic HfO₂, alone and with a neighbouring defect"], "method": "Every value is calculated by DFT, and not measured, in our plane-wave PAW DFT code. Each is under its method's name: the screened hybrid HSE06; DD-r²SCAN, which is r²SCAN with a share of 1/ε∞ = 0.22 of unscreened exact exchange; the middle-range hybrid HISS; or plain r²SCAN, whose gap is too narrow. The cell has 144 sites, on r²SCAN's lattice, with one mean-value k-point and smooth cutoffs centred on 510 eV (HSE06 and HISS) and 540 eV (DD-r²SCAN and r²SCAN). Each charge's start came from a search of many sites, shapes and spins in r²SCAN and HSE06, on an earlier build. HSE06 relaxed those starts. To find two states that a downhill path joins, one charge's structure is then given the other charge and relaxed. Each method relaxed both states at those spins, and followed each along the line through the minima, with closed shells kept unpolarised. Lower electronic states were searched for at both minima's structures, and not at the other points. The points take a looser SCF tolerance than the default, which moved a test's energy by under 0.2 meV. Where the carrier leaves its orbital on the defect, the difference of the two curves is extended as a straight line. Levels have Kumagai and Oba's correction (Phys. Rev. B 89, 195205), and count from that method's own band edges. The ions beyond the cell are added, as a second vibration that a point charge displaces, to the relaxation energies, Huang–Rhys factors, light, barriers and cross-sections. Cross-sections follow Alkauskas, Yan and Van de Walle (Phys. Rev. B 90, 075202), on each method's anharmonic curves. All take HSE06's electron–phonon coupling with the bands within 26 meV of the edge, uncorrected for the cell's charge, and a point charge's Sommerfeld factor at HSE06's harmonic mean mass. That analysis is by our own code. There is no spin–orbit coupling, dispersion term, vibrational entropy or narrowing of the gap by vibrations.", "lab_check": {"result": "This kind missed most of the marks that were set before it was compared with measurements. Only its levels passed. The figures are HSE06's, mostly for Si, Ge and GaN, and no gate oxide or silicon nitride was checked.", "levels": "Passed in HSE06 and DD-r²SCAN, and missed in the other two. 55 of 57 were found, and missed by 0.13 eV on average (10% of the gap), and by up to 0.67. DD-r²SCAN's missed by 0.13, HISS's by 0.18 and r²SCAN's by 0.28. Differences within a host missed by 0.14 eV, which is 90% of their mean size, though those over 0.2 eV had the right sign in 93% of pairs. The only three in oxides (Ga₂O₃ and ZnO) were all about 0.4 eV too shallow (34 to 71% of their depth). HSE06's gaps of GaN and AlN are 8% too narrow, and the other hybrids' 5 to 16% too wide. Oxides' gaps may be further off.", "relaxation_energies": "Missed. 20 were too large by 0.17 eV on average (53% of the measured mean), as an offset and not a factor, and the other hybrids' were larger still. In GaN about 0.07 eV of that comes from how the measured ones are defined. Changes within a host were good to 28%, and those over 0.1 eV had the right sign in 96% of pairs. Ten phonon energies were 37% too low, largely as they leave out the ions beyond the cell.", "light": "Missed. All 16 energies were too low, by 0.45 eV on average (17%; DD-r²SCAN's missed by 12% and HISS's by 11%) and by up to 1.3 in ZnO, though changes over 0.2 eV within a host all had the right sign. Ten widths in GaN were within 11% on average, but their order was unreliable.", "cross_sections": "Missed badly. 30 of 44 got a value. The 16 that release under three times their relaxation energy were off by a median factor of 10, and by up to 10⁵. The other 14 were off by a median factor of about 6,000, and by up to 10¹⁰ or more, nearly all too low, as were all 7 at attractive centres.", "barriers": "Missed. The cross-sections' own had a value for only 11, which missed by 0.02 eV on average, or as much as their size. Of the 16 classical barriers on the curves, 8 were under 0.1 eV, and the rest were 0.12 to 2.3 eV. So a high barrier or a small cross-section here doesn't show that the real capture is slow."}, "known_error": "A random sample, of 69 levels of 25 defects, was repeated in HSE06 in a cell about twice as large, at one k-point. In gaps over 2 eV the levels moved by 0.3% of the gap on average, the relaxation energies by 1.5% of their mean and the barriers by 5% of theirs. In narrower gaps those were 1.3%, 7% and 27%, the last mostly in a few cases. Cross-sections typically moved under twofold, but at worst by over 10⁵ (in Ge). By the later, fuller set of those repeats, about one in nine distances between the minima, and one in seven Huang–Rhys factors, moved by 10% or more. Searching 26 crossings in all coordinates changed their barriers by about 20% of their mean, and lowered 5 by over 0.1 eV. In a small cell, VASP's HSE06 repeated 172 sums of the two relaxation energies to 0.3% of their mean in the wider gaps, and to 0.5% in the narrower. In one more it ended in another electronic state, and was 55% higher. A barrier that rests on an extended curve is rough. Searching 61 defects again, with three times the random moves, found a lower state at 7 of their 183 stable charges (4%).", "definitions": "Q is the mass-weighted distance along the straight line from the higher charge's minimum (x = 0) to the lower's (x = 1). A charge's relaxation energy is its energy at the other's structure above its own minimum. Its phonon energy is from the cell's curvature along Q about that minimum, and its Huang–Rhys factor counts the phonons in its relaxation. A barrier on the curves is the least classical energy at which the two states meet, with the carrier at its band's edge. Tunnelling or a crossing off the line can make a real activation energy far lower, and a repulsive centre's field adds to it. Marcus's is (released − λ)²/4λ, for the mean relaxation energy λ, where the two are within twofold. A capture is inverted if it releases more than the final charge's relaxation energy. Light's energies are vertical ones, between the level and that band's edge. They're given where they lie in the gap and both charges keep the carrier on the defect, and don't show that it glows. A width is at half height, for a Gaussian. It takes one vibration along the line for all those in the cell, and so is narrower than they would give wherever soft and stiff ones both take part. A cross-section is for direct capture by many phonons alone, into one final structure, and is the coefficient over √(3kT/m), with the density-of-states mass. It leaves out capture through excited or hydrogen-like states, other vibrations, Auger capture and light, so a real one can be far larger. The carrier is taken to be in its band, though many oxides trap holes by themselves. A host's atom between the sites, with an empty site beside it, has sometimes just swung aside by about 1 Å, with its bonds whole. A small v is a vacancy.", "notes_with_values_in_HSE06_unless_they_name_another_method": ["In this host HSE06 traps a hole with no defect, about 0.11 eV from its band's edge. So a defect binds one only by as much as its level is deeper than that.", "Some of these results are doubtful; see the notes after them."], "band_gap_eV": {"HSE06": 5.72, "DD-r²SCAN": 6.58, "HISS": 6.58, "r²SCAN": 4.59}, "level_above_valence_band_eV": {"HSE06": 4.93, "DD-r²SCAN": 5.5, "HISS": 5.73, "r²SCAN": 4.1}, "distance_between_the_minima_u½Å": {"HSE06": 2.21, "DD-r²SCAN": 2.3, "HISS": 2.33, "r²SCAN": 2.09}, "longest_move_of_an_atom_Å": {"HSE06": 0.22, "DD-r²SCAN": 0.24, "HISS": 0.25, "r²SCAN": 0.2}, "part_of_each_relaxation_energy_from_ions_beyond_the_cell_eV": 0.28, "states": [{"charge": 0, "net_spin_μB": 0, "structure_in_HSE06": "One S lies 0.62 Å from a 3-fold site of O, with 1 Sn at 2.30 Å, 3 Hf at 2.44 to 3.11 Å and 8 O at 2.69 to 3.07 Å. One Sn lies 0.38 Å from a 7-fold site of Hf, with 5 O at 2.00 to 2.19 Å and 1 S at 2.30 Å. Those two atoms are 2.30 Å apart. Only an atom's twelve nearest neighbours are counted, and others may be as near as the last.", "relaxation_energy_eV": {"HSE06": 1.16, "DD-r²SCAN": 1.24, "HISS": 1.3, "r²SCAN": 1.03}, "phonon_energy_meV": {"HSE06": 42, "DD-r²SCAN": 42, "HISS": 43, "r²SCAN": 41}, "Huang_Rhys_factor": {"HSE06": 24.0, "DD-r²SCAN": 26.0, "HISS": 27.0, "r²SCAN": 22.0}}, {"charge": -1, "net_spin_μB": 1, "structure_in_HSE06": "One S lies 0.70 Å from a 3-fold site of O, with 1 Sn at 2.38 Å, 3 Hf at 2.39 to 3.05 Å and 8 O at 2.69 to 3.08 Å. One Sn lies 0.35 Å from a 7-fold site of Hf, with 5 O at 2.03 to 2.46 Å and 1 S at 2.38 Å. Those two atoms are 2.38 Å apart. Only an atom's twelve nearest neighbours are counted, and others may be as near as the last.", "relaxation_is_a_rough_one_from_an_extended_curve_in": "r²SCAN", "relaxation_energy_eV": {"HSE06": 0.94, "DD-r²SCAN": 0.98, "HISS": 1.03, "r²SCAN": 0.82}, "phonon_energy_meV": {"HSE06": 36, "DD-r²SCAN": 36, "HISS": 37, "r²SCAN": 34}, "Huang_Rhys_factor": {"HSE06": 22.0, "DD-r²SCAN": 23.0, "HISS": 24.0, "r²SCAN": 19.0}}], "electron_capture": {"reaction": "S_O–Sn_Hf(0) + e⁻ → S_O–Sn_Hf(-1)", "centre": "neutral", "energy_released_eV": {"HSE06": 0.79, "DD-r²SCAN": 1.08, "HISS": 0.84, "r²SCAN": 0.48}, "barrier_rests_on_an_extended_curve_in": "DD-r²SCAN and r²SCAN", "barrier_on_the_curves_eV": {"HSE06": 0.01, "DD-r²SCAN": 0.0, "HISS": 0.01, "r²SCAN": 0.04}, "Marcus's_barrier_eV": {"HSE06": 0.02, "DD-r²SCAN": 0.0, "HISS": 0.02, "r²SCAN": 0.05}, "emitted_light_eV": {"DD-r²SCAN": 0.1}, "absorbed_light_that_frees_the_carrier_eV": {"HSE06": 1.95, "DD-r²SCAN": 2.32, "HISS": 2.14, "r²SCAN": 1.52}, "direct_multiphonon_cross_section_at_300_K_cm²": {"HSE06": 2.3e-15, "DD-r²SCAN": 3e-15, "HISS": 2.2e-15, "r²SCAN": 6.3e-16}, "its_range_among_the_hybrids_in_decades": 0.1, "in_HSE06": {"coupling_eV_per_u½Å": 0.014, "coupling_taken_at": "S_O–Sn_Hf(-1)", "Sommerfeld_factor_at_300_K": 1.0, "coefficient_at_300_K_cm³_per_s": 2.2e-08, "cross_section_cm²": {"150 K": 3.6e-15, "450 K": 1.7e-15}, "its_activation_energy_near_300_K_eV": -0.02}}, "hole_capture": {"reaction": "S_O–Sn_Hf(-1) + h⁺ → S_O–Sn_Hf(0)", "centre": "attractive", "energy_released_eV": {"HSE06": 4.93, "DD-r²SCAN": 5.5, "HISS": 5.73, "r²SCAN": 4.1}, "barrier_on_the_curves_eV": {"HSE06": "over 2.5", "DD-r²SCAN": "over 2.5", "HISS": "over 2.5", "r²SCAN": "over 2.5"}, "Marcus's_barrier_eV": {"HSE06": "over 2.5", "DD-r²SCAN": "over 2.5", "HISS": "over 2.5", "r²SCAN": "over 2.5"}, "emitted_light_eV": {"HSE06": 3.77, "DD-r²SCAN": 4.26, "HISS": 4.44, "r²SCAN": 3.07}, "its_width_at_0_K_eV": {"HSE06": 0.56, "DD-r²SCAN": 0.57, "HISS": 0.58, "r²SCAN": 0.53}, "absorbed_light_that_frees_the_carrier_eV": {"DD-r²SCAN": 6.48}, "doubts_on_the_cross_section": "In HSE06 the capture releases over three times its relaxation energy, where one vibration gives far too little, and other routes usually take over. An attractive centre often captures much faster through its hydrogen-like states.", "direct_multiphonon_cross_section_at_300_K_cm²": {"HSE06": "under 1e-24", "DD-r²SCAN": "under 1e-24", "HISS": "under 1e-24", "r²SCAN": "under 1e-24"}, "in_HSE06": {"coupling_eV_per_u½Å": 0.012, "coupling_taken_at": "S_O–Sn_Hf(0)", "Sommerfeld_factor_at_300_K": 15.0}}, "agreement_between_methods": {"the_level_lies": {"in the gap's upper half": "HSE06, DD-r²SCAN, HISS and r²SCAN"}, "the_lower_barrier_on_the_curves_is": {"the electron's": "HSE06, DD-r²SCAN, HISS and r²SCAN"}, "the_electron's_capture_is": {"not inverted": "HSE06, HISS and r²SCAN", "inverted": "DD-r²SCAN"}, "the_hole's_capture_is": {"inverted": "HSE06, DD-r²SCAN, HISS and r²SCAN"}, "range_of_λ_among_the_hybrids_as_percent_of_its_mean": 11}, "atoms_in_HSE06": {"orbital_that_takes_the_carrier": "By Löwdin's projections at x = 0.5 and one k-point, which can make like atoms differ, it has 40% on Sn1 (mostly s), 9% on S1 (mostly p), 8% on Hf1 (mostly d) and 6% on O3 (mostly p), and 3% on the half of the atoms that is furthest from the defect.", "bonds_and_near_distances_that_change_most_Å_from_0_to_-1": ["O5–Sn1 2.190 → 2.457", "O3–Hf4 2.310 → 2.156", "O3–Sn1 2.054 → 2.189", "Hf3–O5 2.299 → 2.194", "O2–Sn1 2.022 → 2.127", "O4–Sn1 2.169 → 2.266"], "columns": "atom | place at x = 0, in Å from the defect's middle | move to x = 1, in Å | moments at x = 0 and 1, in μB | Bader charges likewise", "nearest_atoms": ["S1 | 0.44 -1.04 -0.24 | 0.00 -0.10 0.06 | 0.00 0.14 | -1.06 -1.09", "Sn1 | -0.44 1.04 0.24 | 0.02 0.02 -0.08 | 0.00 0.35 | 2.45 1.97", "O1 | 1.36 1.90 0.38 | 0.07 -0.03 -0.02 | 0.00 0.04 | -1.35 -1.35", "O2 | -1.54 2.39 1.26 | -0.05 0.03 0.02 | 0.00 0.06 | -1.39 -1.39", "O3 | -1.10 2.17 -1.34 | -0.04 0.15 -0.14 | 0.00 0.09 | -1.38 -1.39", "O4 | 0.23 0.34 2.18 | 0.00 -0.01 0.02 | 0.00 0.01 | -1.36 -1.36", "O5 | -2.03 -0.27 0.99 | -0.11 -0.15 0.12 | 0.00 0.04 | -1.40 -1.40", "Hf1 | 2.70 -1.94 -0.40 | -0.02 0.00 0.00 | 0.00 0.05 | 2.68 2.65", "Hf2 | -0.01 -1.46 -2.69 | 0.00 0.00 0.03 | 0.00 0.01 | 2.70 2.70", "O6 | 1.45 -3.49 0.23 | 0.05 -0.09 -0.02 | 0.00 0.02 | -1.35 -1.35", "O7 | -1.67 -0.43 -1.83 | 0.00 0.01 0.01 | 0.00 0.02 | -1.38 -1.38", "Hf3 | -0.81 -1.38 2.59 | -0.02 0.01 -0.01 | 0.00 0.02 | 2.77 2.75", "Hf4 | 0.04 3.75 -2.58 | -0.01 0.00 -0.01 | 0.00 0.01 | 2.77 2.77"]}, "curves_in_HSE06": {"columns": "x | Q in u½Å | the cell's energy in eV above its own minimum, of S_O–Sn_Hf(0) | of S_O–Sn_Hf(-1). Brackets mark a point that the curve leaves out, as one charge's electrons are changing their state there or before it, and a dash one that wasn't obtained.", "points": ["-1.41 | -3.10 | 2.637 | –", "-1.07 | -2.37 | 1.430 | –", "-0.74 | -1.62 | 0.626 | –", "-0.38 | -0.84 | 0.158 | (1.037)", "0.00 | 0.00 | 0.000 | 0.652", "0.25 | 0.55 | 0.061 | 0.390", "0.50 | 1.10 | 0.234 | 0.180", "0.75 | 1.65 | 0.508 | 0.046", "1.00 | 2.21 | 0.875 | 0.000", "1.44 | 3.17 | 1.719 | 0.145", "1.89 | 4.17 | 2.839 | 0.599", "2.36 | 5.21 | 4.255 | 1.396", "2.87 | 6.32 | 6.023 | 2.596"]}, "host_crystal": {"primitive_cell_Å": ["5.1136 0.0000 -0.0068", "0.0000 5.1816 0.0000", "-0.8647 0.0000 5.2237"], "supercell_matrix": [[-1, 2, -1], [1, 2, 1], [2, -1, -1]], "nearest_image_Å": 12.4, "means_over_directions_in_r²SCAN": {"optical_permittivity": 4.55, "static_permittivity": 17.6, "mean_longitudinal_optical_phonon_meV": 83}, "masses_of_one_band_and_valley_in_HSE06": {"electron": {"density_of_states": 1.6, "harmonic_mean": 1.3}, "hole": {"density_of_states": 3.1, "harmonic_mean": 2.7}}}, "notes_on_the_results": {"notes_with_values_in_HSE06_unless_they_name_another_method": ["S_O–Sn_Hf(-1) is never the lowest charge (a negative U), by at least 0.32 eV: 0 and -2 are equal at 4.61 eV from the valence band's edge."]}, "run_times": ["HSE06 relaxation and search for lower electronic states in our DFT code, 3 runs (144 atoms): 31 to 36 s each on one H100.", "HSE06 in our DFT code: both charges' relaxations, the points of both curves, and the searches for lower electronic states (144 atoms): 264 s on one H100.", "HSE06 relaxation of the perfect supercell, and band edges in the primitive cell, in our DFT code (144 atoms): 19 s on one H200.", "HSE06 electron–phonon couplings with the band edges in our DFT code (144 atoms): 155 s on one H100.", "DD-r²SCAN in our DFT code: both charges' relaxations, the points of both curves, and the searches for lower electronic states (144 atoms): 332 s on one H100.", "DD-r²SCAN relaxation of the perfect supercell, and band edges in the primitive cell, in our DFT code (144 atoms): 17 s on one H200.", "HISS in our DFT code: both charges' relaxations, the points of both curves, and the searches for lower electronic states (144 atoms): 287 s on one H100.", "HISS relaxation of the perfect supercell, and band edges in the primitive cell, in our DFT code (144 atoms): 49 s on one H200.", "r²SCAN in our DFT code: both charges' relaxations, the points of both curves, and the searches for lower electronic states (144 atoms): 1,358 s on 32 vCPUs (AMD EPYC 9755).", "r²SCAN relaxation of the perfect supercell, and band edges in the primitive cell, in our DFT code (144 atoms): 20 s on 32 vCPUs (AMD EPYC)."]}